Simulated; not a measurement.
{"material": "amorphous In₆₆Al₃₄ oxide", "nominal_atomic_percent": {"Al": 13.6, "In": 26.4, "O": 60.0}, "how_its_cells_were_made": "The learned potential PET-MAD-S 1.6 cooled 6 melts of about 100 atoms (starting temperature 3400 to 3700 K) at 74 to 81 K/ps, with its pressure corrected to DFT's, to 45% of their starting temperature, and then to 300 K in a few ps. VASP, in r²SCAN+rVV10 without spin, then relaxed each glass's atoms and volume at 0 K. Springs kept the hot anions from pairing. So fast a quench leaves more disorder than a real glass has, and the composition may really crystallise or unmix.", "cell": "Number 5 of 6. One cell's values scatter about the glass's.", "atoms_in_the_cell": {"Al": 14, "In": 26, "O": 60}, "structure": {"method": "A learned potential's quench, last relaxed in r²SCAN+rVV10 by our DFT code.", "cubic_cell_side_angstrom": 10.789, "positions_angstrom": {"Al": [[8.42, 4.32, 7.05], [4.51, 6.11, 10.24], [9.2, 4.72, 1.54], [0.91, 0.86, 3.92], [0.86, 5.72, 0.18], [7.96, 8.02, 1.07], [3.07, 8.11, 0.72], [3.53, 8.64, 8.58], [10.05, 1.63, 1.29], [5.72, 4.56, 5.19], [0.46, 8.71, 0.88], [1.63, 2.8, 10.35], [7.63, 5.24, 9.71], [0.75, 4.68, 8.06]], "In": [[9.54, 7.48, 8.98], [6.96, 1.72, 8.09], [3.97, 1.55, 4.58], [2.56, 9.12, 3.93], [5.98, 9.65, 9.55], [9.82, 9.5, 3.51], [0.52, 6.63, 3.57], [4.89, 2.29, 10.45], [1.79, 4.01, 4.89], [10.37, 1.84, 6.81], [6.46, 6.84, 7.46], [3.11, 6.86, 6.24], [8.22, 9.61, 6.67], [7.02, 0.48, 1.31], [5.22, 9.48, 5.75], [9.44, 3.34, 4.05], [0.94, 9.27, 6.69], [3.05, 0.97, 7.69], [6.55, 3.85, 2.18], [5.06, 7.26, 2.85], [3.62, 4.05, 7.72], [7.08, 1.25, 4.77], [3.24, 0.23, 1.37], [7.89, 6.65, 4.32], [10.19, 0.17, 9.54], [3.27, 4.54, 2.07]], "O": [[2.53, 0.4, 3.35], [8.51, 10.52, 4.78], [6.77, 9.28, 0.65], [6.02, 5.9, 9.4], [10.63, 0.61, 2.58], [10.69, 4.89, 4.56], [5.43, 0.08, 4.16], [1.64, 3.24, 8.65], [0.94, 8.56, 2.66], [9.47, 8.77, 1.57], [7.08, 7.4, 2.51], [7.48, 3.66, 8.42], [8.24, 4.87, 3.07], [4.71, 2.35, 8.34], [6.44, 0.9, 9.94], [5.66, 2.83, 5.09], [3.86, 8.91, 2.12], [4.99, 4.02, 0.81], [3.33, 5.34, 9.27], [8.86, 0.7, 0.44], [4.04, 10.29, 8.87], [5.07, 1.16, 1.48], [3.3, 10.47, 5.99], [4.24, 7.93, 4.64], [2.94, 1.72, 10.67], [8.3, 6.81, 10.6], [0.93, 0.46, 7.81], [9.98, 3.2, 2.01], [9.89, 8.6, 7.27], [4.72, 5.37, 6.41], [9.63, 7.61, 4.36], [0.53, 10.29, 4.93], [1.73, 4.24, 0.59], [2.94, 2.57, 6.21], [10.16, 3.9, 7.3], [1.91, 5.15, 6.76], [2.08, 8.06, 7.9], [6.94, 8.03, 5.72], [7.91, 4.29, 0.42], [0.25, 1.78, 10.63], [4.02, 6.42, 1.17], [8.48, 2.67, 5.83], [0.15, 5.72, 9.35], [8.37, 5.9, 8.09], [10.53, 9.02, 10.02], [1.55, 7.27, 0.44], [5.46, 5.18, 3.54], [2.95, 2.99, 3.41], [8.95, 0.73, 7.94], [1.57, 7.8, 5.23], [7.5, 2.05, 2.8], [7.36, 8.63, 8.44], [2.03, 9.65, 0.45], [4.19, 7.97, 10.07], [0.4, 2.24, 4.88], [6.5, 0.19, 6.75], [2.44, 5.7, 3.61], [10.46, 5.88, 1.5], [4.69, 8.04, 7.36], [7.33, 5.15, 5.79]]}}, "density": {"method": "The volume that VASP's r²SCAN+rVV10 gave after the learned potential's quench.", "known_error": "It was 4% from the measured density (root mean square) in 45 oxide glasses and dense films.", "g_per_cm3": 5.72}, "thermal_conductivity": {"method": "Calculated by the harmonic theory of Allen and Feldman, in r²SCAN+rVV10 without spin, by our plane-wave PAW DFT code. That relaxed the cell's atoms again at its volume, to 0.003 eV/Å, and found its force constants by perturbation theory, at 500 eV and Γ. They were interpolated to 4×4×4 wavevectors, with the long-ranged forces of the Born charges. A mode's diffusivity sums its couplings to the others by the heat flux, and we gave that sum's delta function a Gaussian's standard deviation of 1.2 meV, which is four spacings of the lower half of the modes. The modes have Bose–Einstein statistics, and the structure is frozen at every temperature. Anharmonicity, the long free paths of sound waves, any electrons' heat and a film's interfaces are left out.", "known_error": "It usually reads low, and it failed its check on films. For about 55 bulk oxide glasses at room temperature, it gave a median 0.8 of the measured value, and 0.65 to 1.1 for eight in ten. About a quarter of those were measured as diffusivities, which we multiplied by our own heat capacities. For 19 oxide and nitride films the median was 0.8 too, but that range was 0.5 to 1.6, and it predicted the changes between one laboratory's films no better than assuming none. In–Zn and In–Ga–Zn oxides read 0.45 to 0.75, and no oxide of Hf or Zr could be checked. Other temperatures are nearly unchecked, and the cold values can be much lower still, as Si₃N₄'s was at 100 K.", "at_300_k_w_per_m_k": 0.803, "along_x_y_and_z_at_300_k_w_per_m_k": [0.83, 0.818, 0.761], "by_temperature_w_per_m_k": {"100 K": 0.418, "150 K": 0.568, "200 K": 0.676, "250 K": 0.751, "300 K": 0.803, "400 K": 0.868, "500 K": 0.903, "600 K": 0.925}}, "dielectric_response": {"method": "Perturbation theory in r²SCAN+rVV10 by our DFT code, on a shifted 2×2×2 mesh, with the ions' part from the harmonic modes at Γ. One soft mode can dominate that part in a cell.", "known_error": "These weren't themselves checked against measurements. In 356 oxide cells both constants were a median 2% above those of a method in VASP, whose static constant erred by about 25% against measured oxides. That one was 1.6 to 1.8 times too high for five of nine films with much La or Zr, and only 0.4 to 0.6 of the four highest measured constants, those of Nb₂O₅, SrTa₂O₆, LaLuO₃ and a bismuth borate.", "electronic_dielectric_constant": 3.85, "static_dielectric_constant": 13.3, "mean_born_charges_e": {"Al": 2.8, "In": 3.19, "O": -2.04}}, "run_times": ["r²SCAN+rVV10 relaxation, perturbation theory with a field and Allen–Feldman sums in our DFT code (100 atoms): 622 s on 16 vCPUs (AMD EPYC)."]}